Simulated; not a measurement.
{"formula": "Cs3KNa2As2", "space_group": "P3m1", "property": "spin–orbit splittings at the band edges", "method": {"name": "r²SCAN with spin–orbit coupling", "program": "dft", "known_error": "In our tests on 11 semiconductors with no atom heavier than tellurium, r²SCAN's split-off energies were typically 5% under the measured ones (in Carrier and Wei, arXiv:cond-mat/0403409), while its gaps are usually too narrow, and its spin splittings have had only one test against measurement (Sakano et al., arXiv:1205.3005)."}, "notes": ["The bands, and so the gap, were made self-consistent with spin–orbit coupling, with no atom moved."], "caution": "The crystal's structure or ground state is in some doubt; see the notes after the results.", "structure": {"cell": {"a": 5.389, "c": 11.906}, "sites": [["Cs", "1a", 0, 0, 0], ["Cs", "1a", 0, 0, 0.3254], ["Cs", "1b", "1/3", "2/3", 0.5134], ["K", "1b", "1/3", "2/3", 0.8265], ["Na", "1c", "2/3", "1/3", 0.1601], ["Na", "1c", "2/3", "1/3", 0.6862], ["As", "1a", 0, 0, 0.6826], ["As", "1b", "1/3", "2/3", 0.1621]], "relaxed_in": "r²SCAN+rVV10", "starting_structure": "a calculated one from the Open Quantum Materials Database"}, "values": {"r²SCAN_gap_without_the_coupling_eV": 0.67, "r²SCAN_gap_with_the_coupling_eV": 0.64, "valence_top_at": "H", "conduction_bottom_at": "Γ", "valence_spin_splitting_meV": 55, "conduction_spin_splitting_meV": 0, "conduction_spin_splitting_coefficient_α_eV_Å": "under 0.05"}, "ground_state": {"method": "r²SCAN+rVV10", "program": "dft", "energy_above_hull_meV_per_atom": 12, "magnetic_order": "none"}, "notes_on_the_results": {"notes": ["Without the coupling, neither edge is a threefold level that lies clear of the other bands, so no split-off energy is given.", "Spins at the valence edge: the band's two branches lie 55 meV apart, with their spins along [0 0 1]. The edge is a valley away from the k-points at which time reversal makes them meet, so it has no linear coefficient.", "Spins at the conduction edge: the band's two branches lie within 1 meV of each other. Near Γ they have no splitting that is linear in k, or one with a coefficient under 0.05 eV Å. The fit gives about 0.028, which is too small to be resolved here.", "The remaining notes are on the crystal's structure and ground state.", "At its size, the gap in r²SCAN+rVV10 is typically 20 to 40% too narrow, by our tests, and can be under half the real one."]}, "run_times": {"this_property": ["r²SCAN single point, 2 runs (8 atoms): 7 s (36 k-points) and 21 s (196 k-points) on 4 vCPUs (Intel Xeon).", "r²SCAN single point with band energies, 2 runs (8 atoms, 72 k-points): 15 s (bands at 19 k-points) and 34 s (bands at 69 k-points) on 4 vCPUs (Intel Xeon).", "r²SCAN+SOC single point with band energies (8 atoms, 75 k-points, with a search for the band edges over many further k-points): 23 s on 16 vCPUs (AMD EPYC).", "Together these used 11 vCPU-minutes."]}}